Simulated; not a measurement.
{"formula": "La2YSnC", "space_group": "P4/mmm", "property": "orbital make-up of the electronic states", "method": {"name": "r²SCAN, with Löwdin's projections of the states", "program": "our DFT code", "known_error": "In our tests on 61 crystals, our DFT code and VASP agreed within 0.05 eV on a centre and 1 point on a share nine times in ten, but another choice of orbitals often changes a share by 10 to 60% of itself, and typically moves a centre by 0.1 eV, or by 0.3 for an early metal's d and 0.7 for a metal's p."}, "notes": ["Our DFT code projects the states on free atoms' orbitals, made orthogonal by Löwdin's method, and our own script averages over energy, so counts and shares are approximate.", "A shell's centre is the mean energy of the middle 80% of its filled states, over all its element's atoms, and its marks are the means around their 10% and 90% points. Its count includes its share of the bonds, so a formally empty shell has one too.", "Energies are from the Fermi level, and states are counted down to −12 eV, or −17 for La 5d, Y 4d, Sn 5s, Sn 5p and C 2p. A shell may have gaps between its marks, so its centre is a mean and needn't be a level. Weight in a distant band can pull a mark far out, and the centre too.", "Densities of states are of both spins, and are converged to about 5%, except beside narrow peaks and in dips. Those at the Fermi level are averaged over about 0.1 eV, so beside a steep edge they take in its tail.", "The rest of the states lies in shells that aren't named, such as most elements' outer s, or in no orbital, as between the atoms. Most metals' empty p shells aren't projected on, so their neighbours' counts and shares take in part of that weight.", "The d shells of La and Y are wide enough to take in part of the neighbours' states, so their weight in the filled states and at the Fermi level can be too high.", "The f shell of La is empty in the free atom, so its count is mixed in from other states, and its weight in the filled states and at the Fermi level depends much on the projection.", "These states are calculated without spin–orbit coupling, which would split Sn 5p."], "structure": {"cell": {"a": 5.217, "c": 4.943}, "sites": [["La", "2e", 0, 0.5, 0.5], ["Y", "1a", 0, 0, 0], ["Sn", "1c", 0.5, 0.5, 0], ["C", "1b", 0, 0, 0.5]], "relaxed_in": "r²SCAN", "starting_structure": "a calculated one from the Alexandria database"}, "values": {"filled_shells": {"La 5d": {"electrons_per_atom": 2.1, "centre_eV": null, "lower_mark_eV": null, "upper_mark_eV": -0.5}, "La 4f": {"electrons_per_atom": 0.2, "centre_eV": -1.65, "lower_mark_eV": -4.8, "upper_mark_eV": -0.4}, "Y 4d": {"electrons_per_atom": 1.8, "centre_eV": null, "lower_mark_eV": null, "upper_mark_eV": -0.4}, "Sn 5s": {"electrons_per_atom": 1.4, "centre_eV": -7.24, "lower_mark_eV": -7.5, "upper_mark_eV": -6.9}, "Sn 5p": {"electrons_per_atom": 3.1, "centre_eV": -1.95, "lower_mark_eV": -3.0, "upper_mark_eV": -1.3}, "C 2p": {"electrons_per_atom": 3.2, "centre_eV": -2.08, "lower_mark_eV": -3.3, "upper_mark_eV": -1.0}}, "states_at_the_fermi_level_per_eV_per_atom": 0.49, "mean_states_per_eV_per_atom_in_ranges_from_the_fermi_level": {"−1.5 to 0 eV": 0.5, "−0.3 to 0 eV": 0.41, "0 to 0.3 eV": 0.58, "0 to 1.5 eV": 0.95}, "shares_at_the_fermi_level_percent": {"La 5d": 55, "Y 4d": 26, "La 4f": 6, "C 2p": 4, "Sn 5p": 3, "Sn 5s": 1, "the rest": 5}, "states_at_the_fermi_level_per_eV_per_atom_of_its_element": {"La 5d": 0.68, "La 4f": 0.072, "Y 4d": 0.65, "Sn 5s": 0.012, "Sn 5p": 0.086, "C 2p": 0.11}}, "ground_state": {"method": "r²SCAN", "program": "our DFT code", "energy_above_hull_meV_per_atom": 37, "magnetic_order": "none"}, "notes_on_the_results": {"notes": ["Part of La 5d lies far down, among the s bands, which pull its lower mark down to −6.9 eV, and can pull its centre too, which comes out at −2.22 eV, so neither is given as a value.", "Part of Y 4d lies far down, among the s bands, which pull its lower mark down to −6.6 eV, and can pull its centre too, which comes out at −2.05 eV, so neither is given as a value.", "Within 1.5 eV of the Fermi level the density of states, per eV and atom and averaged over about 0.1 eV, is highest (1.57) at +1.20 eV. Within 1.5 eV of the Fermi level it is lowest (0.15) at −0.60 eV."]}, "run_times": {"this_property": ["Our DFT code, r²SCAN single point with density of states (5 atoms, 7×7×7 k-mesh, 13×13×13 k-mesh for the density of states): 31 s on 4 vCPUs (AMD EPYC)."]}}